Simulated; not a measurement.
{"formula": "ZrRu5Al4", "space_group": "P4/mmm", "property": "Bader charges", "method": {"name": "r²SCAN, with Bader's analysis of the density", "program": "our DFT code", "known_error": "In our tests on over 100 crystals, our DFT code's and VASP's mean charges of an element differed by 0.01 e in the median, and by about 0.3 e at most, in perchlorates, where our DFT code's match a calculation with all the electrons."}, "notes": ["Sites are numbered by element in the order of the structure's list, and are given only where an element's atoms differ by 0.05 e or more.", "A Bader charge is not an oxidation state: in a salt it's usually smaller, and in an alloy it also counts how the atoms share the space.", "Our own script averages the atoms' charges, and gives any maximum of the density on a bond between two like atoms of a non-metal or metalloid to those atoms.", "Electrons between the atoms, as in an electride, count as an atom's unless the density has a maximum there."], "values": {"mean_charges_e": {"Zr": 1.52, "Ru": -1.88, "Al": 1.97}, "charges_of_unlike_sites_e": {"Ru1": -2.0, "Ru2": -1.65, "Ru3": -2.04}, "mean_basin_volumes_Å3": {"Zr": 12.0, "Ru": 21.4, "Al": 5.5}}, "structure": {"cell": {"a": 3.065, "c": 15.021}, "sites": [["Zr", "1a", 0, 0, 0], ["Ru", "1d", 0.5, 0.5, 0.5], ["Ru", "2h", 0.5, 0.5, 0.1106], ["Ru", "2h", 0.5, 0.5, 0.3054], ["Al", "2g", 0, 0, 0.2096], ["Al", "2g", 0, 0, 0.4029]], "relaxed_in": "r²SCAN", "starting_structure": "a calculated one from the Alexandria database"}, "ground_state": {"method": "r²SCAN", "program": "our DFT code", "energy_above_hull_meV_per_atom": 45, "magnetic_order": "none"}, "run_times": {"this_property": ["Our DFT code, r²SCAN single point with Bader charges (10 atoms, 676 k-points): 29 s on 4 vCPUs (Intel Xeon)."]}}